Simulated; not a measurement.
{"formula": "Sr2ZnZrSe5", "space_group": "Cmc2_1", "property": "Bader charges", "method": {"name": "r²SCAN+rVV10, with Bader's analysis of the density", "program": "our DFT code", "known_error": "In our tests on over 100 crystals, our DFT code's and VASP's mean charges of an element differed by 0.01 e in the median, and by about 0.3 e at most, in perchlorates, where our DFT code's match a calculation with all the electrons."}, "notes": ["Sites are numbered by element in the order of the structure's list, and are given only where an element's atoms differ by 0.05 e or more.", "A Bader charge is not an oxidation state: in a salt it's usually smaller, and in an alloy it also counts how the atoms share the space.", "Our own script averages the atoms' charges, and gives any maximum of the density on a bond between two like atoms of a non-metal or metalloid to those atoms."], "caution": "The crystal's structure or ground state is in some doubt; see the notes after the results.", "structure": {"cell": {"a": 4.036, "b": 17.909, "c": 12.687}, "sites": [["Sr", "4a", 0, 0.1101, 0], ["Sr", "4a", 0, 0.1247, 0.3696], ["Zn", "4a", 0, 0.4436, 0.2408], ["Zr", "4a", 0, 0.2083, 0.6664], ["Se", "4a", 0, 0.057, 0.6334], ["Se", "4a", 0, 0.2863, 0.0228], ["Se", "4a", 0, 0.304, 0.3132], ["Se", "4a", 0, 0.3549, 0.6802], ["Se", "4a", 0, 0.5006, 0.4084]], "relaxed_in": "r²SCAN+rVV10", "starting_structure": "a calculated one from the Alexandria database"}, "values": {"mean_charges_e": {"Sr": 1.52, "Zn": 0.77, "Zr": 2.07, "Se": -1.18}, "charges_of_unlike_sites_e": {"Se1": -0.99, "Se2": -1.22, "Se3": -1.19, "Se4": -1.29, "Se5": -1.19}, "mean_basin_volumes_Å3": {"Sr": 19.0, "Zn": 14.1, "Zr": 13.7, "Se": 32.7}}, "ground_state": {"method": "r²SCAN+rVV10", "program": "our DFT code", "energy_above_hull_meV_per_atom": 18, "magnetic_order": "none"}, "notes_on_the_results": {"notes": ["The remaining notes are on the crystal's structure and ground state.", "At its size, the gap in r²SCAN+rVV10 is typically 20 to 40% too narrow, by our tests, and can be under half the real one."]}, "run_times": {"this_property": ["Our DFT code, r²SCAN+rVV10 single point with Bader charges (18 atoms, 120 k-points): 31 s on 16 vCPUs (AMD EPYC)."]}}